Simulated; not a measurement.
{"formula": "CoZrF6", "space_group": "R-3", "property": "relaxed structure and formation energy", "method": {"name": "r²SCAN+U (U = 2.3 eV on Co)", "program": "dft", "known_error": "On oxides and halides with a U in our tests, it missed measured formation enthalpies by 0.03 eV per atom and volumes by 1% on average. Its competing phases and elements may have used any of our builds. Put on one zero, their energies agreed within 0.13 meV per atom in nine of ten, but about one magnetic run in fifty ended in another state."}, "notes": ["The hull is built from a list of measured and predicted phases of these elements, in the same method. Most of those were relaxed by a learned potential and then loosely by DFT, which in a few left the potential's cell as it was.", "The energies of the metals with a U, and of O₂, F₂ and Cl₂, each have a shift that is fitted to measured formation enthalpies.", "In our tests on fluorides of Cr and Co, the method favoured the metal's higher valence by about 0.2 eV per metal atom, which bears on the energy above the hull.", "The formation energy is relative to Co's fitted energy, ω-Zr (not its usual form) and F₂'s fitted energy.", "Its gap is called direct or indirect in the zone of the magnetic cell, which is twice as large as the crystal's primitive cell and folds its bands.", "In our tests on five chlorides and bromides, the gap in r²SCAN with a U was up to 1.5 eV too narrow. We have tested no fluoride, whose gap may be several eV too narrow.", "r²SCAN+U can choose the wrong magnetic order, or give one to a crystal that really has none."], "caution": "Some of these results are doubtful; see the notes after them.", "values": {"formation_energy_eV_per_atom": -3.404, "energy_above_hull_meV_per_atom": 21, "band_gap_eV": 4.0, "gap_is_direct": false, "least_direct_gap_eV": 4.07, "density_g_per_cm3": 3.63, "volume_Å3_per_atom": 15.09, "magnetic_order": "antiferromagnetic", "kind_of_order_is_decided_in_this_method": true, "net_moment_μB_per_formula_unit": 0.0, "dimensions_of_bonding": 3, "is_polar": false, "nearest_neighbours_Å": {"Zr–F": 2.02, "Co–F": 2.03}, "neighbours": {"Co": "6 F at 2.03 Å [CoF₆ octahedron]", "Zr": "6 F at 2.02 Å [ZrF₆ octahedron]", "F": "1 Zr at 2.02 Å and 1 Co at 2.03 Å (Zr–F–Co 152°)"}, "shortest_distances_of_other_pairs_Å": {"Co–Zr": 3.92}, "lowest_mixture_of_other_formulas": [{"formula": "ZrF4", "space_group": "P2_1/c", "share_of_atoms": 0.625, "formation_energy_eV_per_atom": -4.062, "structure_is_from": "the Materials Project"}, {"formula": "CoF2", "space_group": "P4_2/mnm", "share_of_atoms": 0.375, "formation_energy_eV_per_atom": -2.363, "structure_is_from": "the Materials Project"}], "energy_above_that_mixture_meV_per_atom": 21}, "measured": ["Measured at an unlisted temperature: a = 5.466 Å and c = 13.982 Å (Rodriguez et al., Journal of Physics Condensed Matter, 1990; COD 1008794). The relaxed volume is 0.1% larger. In the measured cell, the relaxed fractional coordinates put every atom within 0.05 Å of its measured place.", "Measured: volume 15.07 Å³/atom (diffraction)."], "structure": {"cell": {"a": 5.483, "c": 13.909}, "sites": [["Co", "3a", 0, 0, 0], ["Zr", "3b", 0, 0, 0.5], ["F", "18f", -0.0773, 0.2589, 0.9169]], "relaxed_in": "r²SCAN+U (U = 2.3 eV on Co)", "before_relaxation": {"source": "a calculated one from the Open Quantum Materials Database", "space_group": "R-3", "cell": {"a": 4.975, "c": 13.821}, "sites": [["Co", "3a", 0, 0, 0], ["Zr", "3b", 0, 0, 0.5], ["F", "18f", 0.0005, 0.3311, 0.9173]]}}, "notes_on_the_results": {"notes": ["DFT reaches this structure both by itself and after a learned potential has taken the relaxation's first steps. No distortion of lower symmetry was looked for, except any that an order of spins or orbitals brings, so the crystal may be unstable against one.", "The crystal's relaxation moved far from the starting structure.", "Through its 6 F, Co shares corners with 6 Zr. Through its 6 F, Zr shares corners with 6 Co.", "Another structure of this formula, a measured one (COD 1008795) in space group Fm-3m, lies 3 meV per atom above the crystal, which counts as a tie, and its volume is about 9% larger.", "Occupations of the d shells' natural orbitals, out of 1 for each spin, with U = 2.3 eV on Co: Co, majority 1.00 × 3, 0.99 × 2 and minority 1.00 × 2, 0.08 × 2, 0.03.", "The electrons with a U may settle in several states, and this is the lowest that a search found in this cell."]}, "run_times": {"relaxation_and_ground_state": ["The learned potential PET-OMat, first guess at the structure, which DFT may not use (8 atoms): 11 s on 4 vCPUs (AMD EPYC).", "r²SCAN+U single point, 17 runs: from 6 s (8 atoms, 98 k-points, light settings) to 22 s (8 atoms, 400 k-points, spin-polarised) on 4 vCPUs, summing to 3.2 min.", "r²SCAN+U single point, 6 runs (16 atoms, spin-polarised): from 9 s (64 k-points, light settings) to 74 s (160 k-points, light settings) on 16 vCPUs, summing to 2.8 min.", "r²SCAN+U search for the lowest filling of the orbitals, 3 runs (spin-polarised, light settings): from 9 s (16 atoms, 12 k-points) to 1.8 min (8 atoms, 3×3×3 k-mesh) on 4 vCPUs (AMD EPYC), summing to 3.5 min.", "r²SCAN+U relaxation, 3 runs (8 atoms, 4×4×4 k-mesh, spin-polarised): from 9 s (2 steps) to 22 s (9 steps) on 4 vCPUs (AMD EPYC), summing to 50 s.", "r²SCAN+U single point with band energies, 2 runs (16 atoms, 200 k-points, spin-polarised): 20 s (bands at 28 k-points) and 65 s (bands at 132 k-points) on 16 vCPUs.", "Together these used 98 vCPU-minutes."]}}